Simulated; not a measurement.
{"formula": "Cs2CdGe3Se8", "space_group": "P2_12_12_1", "property": "relaxed structure and ground state", "method": {"name": "r²SCAN0", "program": "dft", "in_general": "The crystal is relaxed with density functional theory in a plane-wave PAW code, using r²SCAN0, a hybrid of r²SCAN with a quarter of exact exchange, with spin. DFT starts from a learned potential's guess (PET-MAD or PET-OMat) where that lies near the starting structure, and from the starting structure too where the guess goes far. A few collinear magnetic orders are tried wherever a moment survives, and the relaxation keeps the starting symmetry unless such an order lowers it. All this is at 0 K, for perfectly ordered crystals, without zero-point energy, spin–orbit coupling, a Hubbard U or long-range dispersion forces. Here r²SCAN relaxes each crystal first and searches its magnetic orders. r²SCAN0 then relaxes it again on a coarser k-mesh, and its energy is corrected to the usual mesh by the change that r²SCAN shows between the two. In HSE06, where we tested it, that leaves an error of about 2 meV per atom in an insulator, and up to 20 in a metal. Where both functionals give a crystal no moments and a gap of over 0.15 eV, and r²SCAN shows that the coarser mesh displaces its structure, that is corrected in the same way.", "caveats": ["Here k is in the reciprocal axes of the conventional cell. r²SCAN0 is meant for wide gaps. In our tests, those that it put under 5 eV were 0.8 eV too wide on average."]}, "values": {"volume_Å3_per_atom": 32.93, "density_g_per_cm3": 4.42, "formation_energy_eV_per_atom": -0.812, "band_gap_eV": 3.53, "least_direct_gap_eV": 3.53, "magnetic_order": "none"}, "structure": {"cell": {"a": 7.775, "b": 13.251, "c": 17.898}, "sites": [["Cs", "4a", 0.2254, 0.2003, 0.3488], ["Cs", "4a", 0.2445, 0.1254, 0.9465], ["Cd", "4a", 0.0199, -0.0023, 0.6522], ["Ge", "4a", 0.022, 0.5298, 0.3457], ["Ge", "4a", 0.2327, 0.5505, 0.6772], ["Ge", "4a", 0.2413, 0.5529, 0.018], ["Se", "4a", -0.0022, 0.921, 0.2617], ["Se", "4a", 0.0054, 0.4137, 0.4491], ["Se", "4a", 0.0042, 0.1213, 0.768], ["Se", "4a", 0.0101, 0.1144, 0.5312], ["Se", "4a", 0.2106, 0.3785, 0.6389], ["Se", "4a", 0.2205, 0.1304, 0.1514], ["Se", "4a", 0.2322, 0.3803, 0.0549], ["Se", "4a", 0.2388, 0.3691, 0.8441]], "relaxed_in": "r²SCAN0", "starting_structure": "a measured one from the Crystallography Open Database", "before_relaxation": {"space_group": "P2_12_12_1", "cell": {"a": 7.705, "b": 12.682, "c": 17.821}, "sites": [["Cs", "4a", 0.2319, 0.1877, 0.3469], ["Cs", "4a", 0.2455, 0.1227, 0.9483], ["Cd", "4a", 0.0206, 0.0009, 0.6529], ["Ge", "4a", 0.0205, 0.527, 0.3455], ["Ge", "4a", 0.2355, 0.5508, 0.6759], ["Ge", "4a", 0.2397, 0.5618, 0.0166], ["Se", "4a", 0.002, 0.9136, 0.2626], ["Se", "4a", 0.0029, 0.4026, 0.4477], ["Se", "4a", 0.0079, 0.1244, 0.7716], ["Se", "4a", 0.0149, 0.1254, 0.5337], ["Se", "4a", 0.2187, 0.3691, 0.6398], ["Se", "4a", 0.2219, 0.1349, 0.1502], ["Se", "4a", 0.2316, 0.3803, 0.0514], ["Se", "4a", 0.2381, 0.3667, 0.8421]]}}, "measured": ["Measured at an unlisted temperature: a = 7.705 Å, b = 12.682 Å and c = 17.821 Å (Morris et al., Chemistry of Materials, 2013; COD 4001810). The relaxed volume is 5.9% larger. In the measured cell, the relaxed fractional coordinates put every atom within 0.18 Å of its measured place. One Cs atom's nearest Cs in the measured crystal lies at 4.33 Å, and in the relaxed one those two lie 4.66 Å apart. Either the calculation or the measurement may be at fault, since published coordinates are often much less sure than the cell."], "notes_on_the_results": {"notes": ["Relaxed Cs₂CdGe₃Se₈: space group P2_12_12_1, 56 atoms in the primitive cell, 32.93 Å³ per atom, 4.42 g/cm³", "Neighbours: Cs1 has 10 Se at 3.65 to 4.49 Å and 5 Ge at 4.47 to 4.76 Å [1 more Se at 4.97 Å]. Cs2 has 9 Se at 3.67 to 4.01 Å. Cd has 4 Se (3 at 2.64 and 1 at 2.66 Å) [CdSe₄ tetrahedron, angles 100 to 116°]. Ge1, Ge2 and Ge3 have 4 Se at 2.29 to 2.41 Å [GeSe₄ tetrahedron, angles 96 to 117°]. Se1 and Se7 have 2 Ge at 2.36 to 2.41 Å (83 to 103° apart) and 3 Cs at 3.79 to 4.39 Å. Se2 has 2 Ge at 2.37 and 2.41 Å (104° apart) and 3 Cs (1 at 3.76, 1 at 3.89 and 1 at 4.49 Å). Se3 and Se6 have 1 Ge at 2.29 to 2.31 Å, 1 Cd at 2.64 Å (Ge–Se–Cd 97 to 105°) and 2 Cs at 3.65 to 3.83 Å. Se4 has 1 Ge at 2.29 Å, 1 Cd at 2.66 Å (Ge–Se–Cd 97°) and 3 Cs (1 at 3.84, 1 at 3.94 and 1 at 4.01 Å). Se5 has 2 Ge at 2.38 and 2.39 Å (83° apart) and 2 Cs at 3.92 and 4.14 Å. Se8 has 1 Ge at 2.29 Å, 1 Cd at 2.64 Å (Ge–Se–Cd 104°) and 1 Cs at 3.71 Å. The shortest Ge–Ge distance is 3.17 Å and Cd–Ge 3.70 Å.", "Formation energy: −0.812 eV per atom, from bcc Cs (space group Im-3m), hcp Cd (space group P6_3/mmc), Ge (space group Fd-3m) and trigonal Se (space group P3_121).", "Magnetism: no moments.", "r²SCAN had relaxed the crystal to 33.02 Å³ per atom.", "Band gap (r²SCAN0): 3.53 eV, direct, at a point near k = (0, 0.17, 0). On this structure r²SCAN's gap is 2.06 eV, and direct. Here k is in the reciprocal axes of the conventional cell. r²SCAN0 is meant for wide gaps. In our tests, those that it put under 5 eV were 0.8 eV too wide on average."]}, "run_times": {"this_calculation": ["The learned potential PET-MAD, first guess at the structure, which DFT may not use (56 atoms): 22 s on 4 vCPUs (AMD EPYC).", "r²SCAN single point, 4 runs (56 atoms): from 75 s (45 k-points) to 89 s (6 k-points, spin-polarised) on 16 vCPUs, summing to 5.5 min.", "r²SCAN single point, 2 runs (56 atoms, 2 k-points): 49 to 57 s each on 4 vCPUs (Intel Xeon).", "r²SCAN relaxation, 3 runs (56 atoms): from 44 s (2 k-points, 6 steps) to 5.6 min (45 k-points, 7 steps) on 16 vCPUs, summing to 7.2 min.", "r²SCAN0 relaxation (56 atoms, 2 k-points, 8 steps): 8.1 min on 32 vCPUs (AMD EPYC).", "r²SCAN0 single point (56 atoms, 2 k-points): 52 s on 32 vCPUs (AMD EPYC).", "r²SCAN single point with band energies, 3 runs (56 atoms, 6 k-points): from 48 s (bands at 8 k-points) to 1.9 min (bands at 28 k-points) on 16 vCPUs (AMD EPYC), summing to 3.6 min.", "r²SCAN0 single point with band energies (56 atoms, 4 k-points, bands at 3 k-points): 5.5 min on 32 vCPUs (AMD EPYC).", "Together these used 12 vCPU-hours."]}}